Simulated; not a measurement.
{"formula": "BaGd2O4", "space_group": "Pnma", "property": "a calculation that gave no result", "of": {"calculation": "a core-hole calculation", "settings": {"element": "Gd", "functional": "hse06"}}, "method": {"name": "a core-hole calculation in HSE06, for the crystal as relaxed in r²SCAN", "program": "dft"}, "notes": ["The remaining notes are on the crystal's structure and ground state.", "The gap in r²SCAN is typically 20 to 30% too narrow, by our tests.", "r²SCAN can choose the wrong magnetic order, or give one to a crystal that really has none."], "structure": {"cell": {"a": 10.499, "b": 3.514, "c": 12.26}, "sites": [["Ba", "4c", 0.2475, 0.25, 0.1484], ["Gd", "4c", 0.0759, 0.25, 0.3887], ["Gd", "4c", 0.0773, 0.25, 0.8898], ["O", "4c", 0.071, 0.25, 0.575], ["O", "4c", 0.2897, 0.25, 0.836], ["O", "4c", 0.3817, 0.25, 0.5187], ["O", "4c", 0.4826, 0.25, 0.2829]], "relaxed_in": "r²SCAN", "starting_structure": "a calculated one from the Materials Project"}, "ground_state": {"method": "r²SCAN", "program": "dft", "energy_above_hull_meV_per_atom": 0, "magnetic_order": "antiferromagnetic"}, "notes_on_the_results": {"notes": ["The supercell needed more memory than a run is given here.", "The remaining notes are on the crystal's structure and ground state.", "An estimate puts this formula's other structure higher. It rests on a stored DFT result in the DFT code's r²SCAN."]}, "run_times": {"this_calculation": ["HSE06 single point (28 atoms, 12 k-points, spin-polarised): 70 s on 16 vCPUs (AMD EPYC).", "PBEsol DFPT permittivity and Born charges with their ground state (28 atoms, 24 k-points, 128-point k-mesh for the field's response in a reduced basis, spin-polarised): 7.7 min on 16 vCPUs (AMD EPYC).", "pydefect, image-charge correction: 2 s on 4 vCPUs (AMD EPYC).", "HSE06 ΔSCF core-level binding energy from a ground state and a core-hole run (84 atoms, 4 k-points, spin-polarised): 3.5 h on 32 vCPUs (Intel Xeon).", "HSE06 ΔSCF core-level binding energy from a ground state and a core-hole run, out of memory (84 atoms, 4 k-points, spin-polarised): 21 s on 32 vCPUs (AMD EPYC).", "Together these used 113 vCPU-hours."]}}